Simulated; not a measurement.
{"formula": "SnSe", "space_group": "Pnma", "property": "relaxed structure and ground state", "method": {"name": "RPBE", "program": "dft", "in_general": "The crystal is relaxed with density functional theory in a plane-wave PAW code, using RPBE, a GGA functional, with spin. DFT starts from a learned potential's guess (PET-MAD or PET-OMat) where that lies near the starting structure, and from the starting structure too where the guess goes far. A few collinear magnetic orders are tried wherever a moment survives, and the relaxation keeps the starting symmetry unless such an order lowers it. All this is at 0 K, for perfectly ordered crystals, without zero-point energy, spin–orbit coupling, a Hubbard U or long-range dispersion forces."}, "structure": {"cell": {"a": 12.352, "b": 4.223, "c": 4.802}, "sites": [["Sn", "4c", 0.1286, 0.25, 0.1315], ["Se", "4c", 0.3501, 0.25, 0.0197]], "relaxed_in": "RPBE", "starting_structure": "a calculated one from the Materials Project", "before_relaxation": {"space_group": "Pnma", "cell": {"a": 11.664, "b": 4.126, "c": 4.701}, "sites": [["Sn", "4c", 0.1188, 0.25, 0.1234], ["Se", "4c", 0.3514, 0.25, 0.0092]]}}, "values": {"volume_Å3_per_atom": 31.31, "density_g_per_cm3": 5.24, "formation_energy_eV_per_atom": -0.383, "band_gap_eV": 0.98, "least_direct_gap_eV": 1.21, "magnetic_order": "none"}, "notes_on_the_results": {"notes": ["Relaxed SnSe: space group Pnma, 8 atoms in the primitive cell, 31.31 Å³ per atom, 5.24 g/cm³", "Neighbours: Sn has 3 Se (1 at 2.79 and 2 at 2.83 Å) [SnSe₃ trigonal pyramid]. Se has 3 Sn (1 at 2.79 and 2 at 2.83 Å).", "The strongest bonds, judged by their lengths, form layers, and the shortest contact between those is Sn–Se at 3.83 Å.", "Formation energy: −0.383 eV per atom, from grey Sn (space group Fd-3m) and trigonal Se (space group P3_121).", "Magnetism: no moments survive from a start with parallel spins.", "Band gap (RPBE): 0.98 eV, indirect, from a point near k = (0, 0, 0.35) to a point near k = (0, 0.37, 0). The least direct gap is 1.21 eV, at a point near k = (0, 0, 0.36). Here k is in the reciprocal axes of the conventional cell."]}, "run_times": {"this_calculation": ["RPBE single point (8 atoms, 40 k-points, spin-polarised): 15 s on 4 vCPUs (Intel Xeon).", "RPBE relaxation, 2 runs (8 atoms): 90 s (168 k-points, 8 steps) and 5.1 min (80 k-points, 13 steps) on 4 vCPUs (Intel Xeon).", "RPBE single point with band energies, 5 runs (8 atoms, 40 k-points): from 8 s (bands at 22 k-points) to 26 s (bands at 68 k-points) on 4 vCPUs (Intel Xeon), summing to 71 s.", "Together these used 32 vCPU-minutes."]}}